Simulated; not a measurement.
{"formula": "(NH4)4(UO2)2(C2O4)3(SCN)2·2H2O", "space_group": "P-1", "property": "electric field gradients and quadrupole couplings", "method": {"name": "r²SCAN+rVV10", "program": "dft", "known_error": "In our tests on 74 crystals, 83 quadrupole couplings of various elements lay typically 10% from the measured ones, and within 25% four times in five, though small ones can be far off."}, "notes": ["The gradients are for atoms at rest. Vzz is the tensor's principal value of largest size. A coupling is the size of eQVzz/h, for the isotope's tabulated quadrupole moment Q (Stone, IAEA, INDC(NDS)-0833, 2021). A site's number counts its element's sites in the structure's order. The gradients are calculated with harder PAW data than usual, which can change the gradients at elements other than U by about a tenth.", "Spin–orbit coupling is left out, which can move the gradients at and beside U. In our tests it moved some heavy elements' by next to nothing, and Bi's in Bi₂Se₃ by over half.", "Our tests had no ²H, and no ¹⁴N in a molecule. Where water or a CH₃, NH₃ or NH₄ group turns, a measured coupling is an average, and can be far smaller.", "The remaining notes are on the crystal's structure and ground state.", "With spin–orbit coupling a gap in r²SCAN+rVV10 is usually too narrow, so it needn't be nearer the real one than the gap without."], "caution": "Some of these results are doubtful; see the notes after them.", "structure": {"cell": {"a": 7.678, "b": 8.705, "c": 9.219, "alpha": 71.41, "beta": 92.57, "gamma": 90.87}, "sites": [["U", "2i", 0.2032, 0.2686, 0.3772], ["C", "2i", 0.0625, 0.6076, 0.1312], ["C", "2i", 0.1584, 0.7828, 0.3827], ["C", "2i", 0.2349, 0.5753, 0.0649], ["C", "2i", 0.4462, 0.9566, 0.5693], ["O", "2i", 0.0196, 0.4938, 0.2506], ["O", "2i", 0.0209, 0.2667, 0.9316], ["O", "2i", 0.0951, 0.1516, 0.2739], ["O", "2i", 0.2867, 0.6741, 0.9463], ["O", "2i", 0.3214, 0.3865, 0.4758], ["O", "2i", 0.3089, 0.4427, 0.143], ["O", "2i", 0.3014, 0.0199, 0.5757], ["O", "2i", 0.3982, 0.2093, 0.9793], ["O", "2i", 0.4903, 0.1693, 0.3367], ["N", "2i", 0.0295, 0.7662, 0.4519], ["N", "2i", 0.1757, 0.9975, 0.8689], ["N", "2i", 0.3445, 0.5031, 0.7303], ["H", "2i", 0.1009, 0.0986, 0.853], ["H", "2i", 0.1105, 0.8932, 0.9284], ["H", "2i", 0.2078, 0.9879, 0.7648], ["H", "2i", 0.2111, 0.5072, 0.7098], ["H", "2i", 0.2866, 1.0117, 0.9293], ["H", "2i", 0.2983, 0.2257, 0.0331], ["H", "2i", 0.3748, 0.3931, 0.813], ["H", "2i", 0.3804, 0.5946, 0.773], ["H", "2i", 0.4066, 0.5126, 0.6323], ["H", "2i", 0.5018, 0.7563, 0.969], ["S", "2i", 0.3316, 0.8061, 0.287]], "relaxed_in": "r²SCAN+rVV10", "starting_structure": "a calculated one from the Materials Project"}, "values": {"sites": {"U": {"Vzz_1e21_V_per_m2": 108, "asymmetry": 0.08, "Vzz_axis": "towards a neighbouring O"}, "C1": {"Vzz_1e21_V_per_m2": 4.64, "asymmetry": 0.33}, "C2": {"Vzz_1e21_V_per_m2": -5.09, "asymmetry": 0.08}, "C3": {"Vzz_1e21_V_per_m2": 4.56, "asymmetry": 0.32}, "C4": {"Vzz_1e21_V_per_m2": 4.65, "asymmetry": 0.13}, "O1": {"Vzz_1e21_V_per_m2": -10.0, "asymmetry": 0.94, "isotope": "17O", "quadrupole_coupling_size_MHz": 6.19, "highest_NQR_line_MHz": 1.65}, "O2": {"Vzz_1e21_V_per_m2": -13.2, "asymmetry": 0.29, "isotope": "17O", "quadrupole_coupling_size_MHz": 8.16, "highest_NQR_line_MHz": 2.41}, "O3": {"Vzz_1e21_V_per_m2": 0.54, "asymmetry": 0.63, "isotope": "17O", "quadrupole_coupling_size_MHz": 0.335, "highest_NQR_line_MHz": 0.094}, "O4": {"Vzz_1e21_V_per_m2": -13.9, "asymmetry": 0.2, "isotope": "17O", "quadrupole_coupling_size_MHz": 8.6, "highest_NQR_line_MHz": 2.56}, "O5": {"Vzz_1e21_V_per_m2": 0.6, "asymmetry": 0.64, "isotope": "17O", "quadrupole_coupling_size_MHz": 0.373, "highest_NQR_line_MHz": 0.105}, "O6": {"Vzz_1e21_V_per_m2": -10.7, "asymmetry": 0.82, "isotope": "17O", "quadrupole_coupling_size_MHz": 6.65, "highest_NQR_line_MHz": 1.81}, "O7": {"Vzz_1e21_V_per_m2": -10.4, "asymmetry": 0.83, "isotope": "17O", "quadrupole_coupling_size_MHz": 6.41, "highest_NQR_line_MHz": 1.74}, "O8": {"Vzz_1e21_V_per_m2": -13.4, "asymmetry": 0.87, "isotope": "17O", "quadrupole_coupling_size_MHz": 8.31, "highest_NQR_line_MHz": 2.25}, "O9": {"Vzz_1e21_V_per_m2": -11.2, "asymmetry": 0.63, "isotope": "17O", "quadrupole_coupling_size_MHz": 6.93, "highest_NQR_line_MHz": 1.95}, "N1": {"Vzz_1e21_V_per_m2": -2.68, "asymmetry": 0.16, "isotope": "14N", "quadrupole_coupling_size_MHz": 1.32, "highest_NQR_line_MHz": 1.05}, "N2": {"Vzz_1e21_V_per_m2": 0.73, "asymmetry": 0.83, "isotope": "14N", "quadrupole_coupling_size_MHz": 0.361, "highest_NQR_line_MHz": 0.345}, "N3": {"Vzz_1e21_V_per_m2": 0.61, "asymmetry": 0.49, "isotope": "14N", "quadrupole_coupling_size_MHz": 0.303, "highest_NQR_line_MHz": 0.264}, "H1": {"Vzz_1e21_V_per_m2": 2.91, "asymmetry": 0.02, "isotope": "2H", "quadrupole_coupling_size_MHz": 0.201, "highest_NQR_line_MHz": 0.152}, "H2": {"Vzz_1e21_V_per_m2": 2.56, "asymmetry": 0.01, "isotope": "2H", "quadrupole_coupling_size_MHz": 0.177, "highest_NQR_line_MHz": 0.133}, "H3": {"Vzz_1e21_V_per_m2": 2.69, "asymmetry": 0.01, "isotope": "2H", "quadrupole_coupling_size_MHz": 0.186, "highest_NQR_line_MHz": 0.14}, "H4": {"Vzz_1e21_V_per_m2": 2.63, "asymmetry": 0.0, "isotope": "2H", "quadrupole_coupling_size_MHz": 0.182, "highest_NQR_line_MHz": 0.136}, "H5": {"Vzz_1e21_V_per_m2": 3.0, "asymmetry": 0.02, "isotope": "2H", "quadrupole_coupling_size_MHz": 0.208, "highest_NQR_line_MHz": 0.157}, "H6": {"Vzz_1e21_V_per_m2": 4.02, "asymmetry": 0.1, "isotope": "2H", "quadrupole_coupling_size_MHz": 0.278, "highest_NQR_line_MHz": 0.215}, "H7": {"Vzz_1e21_V_per_m2": 2.44, "asymmetry": 0.01, "isotope": "2H", "quadrupole_coupling_size_MHz": 0.169, "highest_NQR_line_MHz": 0.127}, "H8": {"Vzz_1e21_V_per_m2": 2.94, "asymmetry": 0.01, "isotope": "2H", "quadrupole_coupling_size_MHz": 0.203, "highest_NQR_line_MHz": 0.153}, "H9": {"Vzz_1e21_V_per_m2": 3.13, "asymmetry": 0.01, "isotope": "2H", "quadrupole_coupling_size_MHz": 0.216, "highest_NQR_line_MHz": 0.163}, "H10": {"Vzz_1e21_V_per_m2": 3.46, "asymmetry": 0.12, "isotope": "2H", "quadrupole_coupling_size_MHz": 0.239, "highest_NQR_line_MHz": 0.186}, "S": {"Vzz_1e21_V_per_m2": 18.7, "asymmetry": 0.04, "isotope": "33S", "quadrupole_coupling_size_MHz": 31.4, "highest_NQR_line_MHz": 15.7}}}, "ground_state": {"method": "r²SCAN+rVV10", "program": "dft", "energy_above_hull_meV_per_atom": 74, "magnetic_order": "none"}, "notes_on_the_results": {"notes": ["Where the asymmetry is near 1, Vzz's sign and axis say little.", "The remaining notes are on the crystal's structure and ground state.", "In our tests on crystals of molecules, so narrow a gap in r²SCAN+rVV10 was typically 25 to 40% narrower than HSE06's, which may itself be too narrow."]}, "run_times": {"this_property": ["r²SCAN+rVV10 single point with electric field gradients (56 atoms, 72 k-points, 800 eV cutoff): 2.9 min on 16 vCPUs (Intel Xeon)."]}}